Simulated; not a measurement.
{"series": "Ions by the loss of F from PFX2, in the gas", "what_changes": "the ligand X", "about": "These values are gathered from the members' own records, and the series may have further members that aren't given here. A pair of members is compared in the methods that have both. The methods disagree on it if two put it in opposite orders, each by more than any stated margin, and it's otherwise too close to tell if one is within that margin. Signs are counted likewise. A percentage is null where the mean size is within the margin. Agreement between methods doesn't show that they're right.", "quantities": [{"quantity": "the threshold at 0 K of dissociative attachment, with the electron on what is lost, in eV", "methods_and_checks": ["A threshold is the least energy that an electron has to bring for the parts at rest, with no barrier or resonance calculated, and a negative one means that the step gives out energy. Single points in PySCF, in a triple-zeta basis with diffuse functions (quadruple zeta for CCSD(T)), on ωB97X-D3(BJ) structures, with a shared spin–orbit shift and, unless the value is vertical, zero-point energy. A member may never have been made. Each ion has the lowest form that any start reached. Other isomers weren't searched for, and may lie lower. Thresholds of attachment aren't checked against measurements."], "members": [{"member": "e⁻ + PH2F → PH2 + F⁻ (X = H)", "ωB97M-V": 1.46, "PBE0-D3(BJ)": 1.36, "r²SCAN-D4": 1.32, "B2GP-PLYP-D3(BJ)": 1.31, "CCSD(T)": 1.36}, {"member": "e⁻ + PFCl2 → PCl2 + F⁻ (X = Cl)", "ωB97M-V": 1.72, "PBE0-D3(BJ)": 1.6, "r²SCAN-D4": 1.62, "B2GP-PLYP-D3(BJ)": 1.56, "CCSD(T)": 1.65}, {"member": "e⁻ + PFBr2 → PBr2 + F⁻ (X = Br)", "ωB97M-V": 1.61, "PBE0-D3(BJ)": 1.49, "r²SCAN-D4": 1.52, "B2GP-PLYP-D3(BJ)": 1.44, "CCSD(T)": 1.52}], "agreement": {"margin": 0.05, "all methods": {"on_each_member's_sign": {"agree": 3, "disagree": 0}, "on_each_pair's_order": {"agree": 3, "disagree": 0}}, "PBE0-D3(BJ) against ωB97M-V": {"on_each_member's_sign": {"agree": 3, "disagree": 0}, "on_each_pair's_order": {"agree": 3, "disagree": 0}, "mean_difference": -0.113, "mean_absolute_difference_as_percent_of_the_mean_size": 7.1, "mean_absolute_difference_in_changes_between_members_as_percent_of_their_mean_size": 7.7}, "r²SCAN-D4 against ωB97M-V": {"on_each_member's_sign": {"agree": 3, "disagree": 0}, "on_each_pair's_order": {"agree": 3, "disagree": 0}, "mean_difference": -0.11, "mean_absolute_difference_as_percent_of_the_mean_size": 6.9, "mean_absolute_difference_in_changes_between_members_as_percent_of_their_mean_size": 19.2}, "B2GP-PLYP-D3(BJ) against ωB97M-V": {"on_each_member's_sign": {"agree": 3, "disagree": 0}, "on_each_pair's_order": {"agree": 3, "disagree": 0}, "mean_difference": -0.16, "mean_absolute_difference_as_percent_of_the_mean_size": 10.0, "mean_absolute_difference_in_changes_between_members_as_percent_of_their_mean_size": 7.7}, "CCSD(T) against ωB97M-V": {"on_each_member's_sign": {"agree": 3, "disagree": 0}, "on_each_pair's_order": {"agree": 3, "disagree": 0}, "mean_difference": -0.0867, "mean_absolute_difference_as_percent_of_the_mean_size": 5.4, "mean_absolute_difference_in_changes_between_members_as_percent_of_their_mean_size": 11.5}}}, {"quantity": "the threshold at 0 K of dissociative ionisation, in eV", "methods_and_checks": ["A threshold is the least energy that an electron has to bring for the parts at rest, with no barrier or resonance calculated, and a negative one means that the step gives out energy. Single points in PySCF, in a triple-zeta basis with diffuse functions (quadruple zeta for CCSD(T)), on ωB97X-D3(BJ) structures, with a shared spin–orbit shift and, unless the value is vertical, zero-point energy. A member may never have been made. Each ion has the lowest form that any start reached. Other isomers weren't searched for, and may lie lower. The check that follows covers only the members that are marked as within it. On 16 measured thresholds of dissociative ionisation (of halomethanes, three hydrides and three carbonyls), ωB97M-V is off by a mean of 0.25 eV (2.1%), which passes the limit of 3% that was set beforehand, as do its trends."], "members": [{"member": "e⁻ + PH2F → PH2⁺ + F + 2 e⁻ (X = H)", "ωB97M-V": 14.47, "PBE0-D3(BJ)": 14.58, "r²SCAN-D4": 14.76, "B2GP-PLYP-D3(BJ)": 14.46, "CCSD(T)": 14.5}, {"member": "e⁻ + PFCl2 → PCl2⁺ + F + 2 e⁻ (X = Cl)", "ωB97M-V": 13.55, "PBE0-D3(BJ)": 13.52, "r²SCAN-D4": 13.6, "B2GP-PLYP-D3(BJ)": 13.51, "CCSD(T)": 13.58}, {"member": "e⁻ + PFBr2 → PBr2⁺ + F + 2 e⁻ (X = Br)", "ωB97M-V": 13.31, "PBE0-D3(BJ)": 13.2, "r²SCAN-D4": 13.27, "B2GP-PLYP-D3(BJ)": 13.19, "CCSD(T)": 13.27}], "agreement": {"margin": 0.05, "all methods": {"on_each_member's_sign": {"agree": 3, "disagree": 0}, "on_each_pair's_order": {"agree": 3, "disagree": 0}}, "PBE0-D3(BJ) against ωB97M-V": {"on_each_member's_sign": {"agree": 3, "disagree": 0}, "on_each_pair's_order": {"agree": 3, "disagree": 0}, "mean_difference": -0.01, "mean_absolute_difference_as_percent_of_the_mean_size": 0.6, "mean_absolute_difference_in_changes_between_members_as_percent_of_their_mean_size": 19.0}, "r²SCAN-D4 against ωB97M-V": {"on_each_member's_sign": {"agree": 3, "disagree": 0}, "on_each_pair's_order": {"agree": 3, "disagree": 0}, "mean_difference": 0.1, "mean_absolute_difference_as_percent_of_the_mean_size": 0.9, "mean_absolute_difference_in_changes_between_members_as_percent_of_their_mean_size": 28.4}, "B2GP-PLYP-D3(BJ) against ωB97M-V": {"on_each_member's_sign": {"agree": 3, "disagree": 0}, "on_each_pair's_order": {"agree": 3, "disagree": 0}, "mean_difference": -0.0567, "mean_absolute_difference_as_percent_of_the_mean_size": 0.4, "mean_absolute_difference_in_changes_between_members_as_percent_of_their_mean_size": 9.5}, "CCSD(T) against ωB97M-V": {"on_each_member's_sign": {"agree": 3, "disagree": 0}, "on_each_pair's_order": {"agree": 3, "disagree": 0}, "mean_difference": 0.00667, "mean_absolute_difference_as_percent_of_the_mean_size": 0.2, "mean_absolute_difference_in_changes_between_members_as_percent_of_their_mean_size": 6.0}}}, {"quantity": "the threshold at 0 K of dissociative attachment, with the electron on what remains, in eV", "methods_and_checks": ["A threshold is the least energy that an electron has to bring for the parts at rest, with no barrier or resonance calculated, and a negative one means that the step gives out energy. Single points in PySCF, in a triple-zeta basis with diffuse functions (quadruple zeta for CCSD(T)), on ωB97X-D3(BJ) structures, with a shared spin–orbit shift and, unless the value is vertical, zero-point energy. A member may never have been made. Each ion has the lowest form that any start reached. Other isomers weren't searched for, and may lie lower. Thresholds of attachment aren't checked against measurements."], "members": [{"member": "e⁻ + PH2F → PH2⁻ + F (X = H)", "ωB97M-V": 3.57, "PBE0-D3(BJ)": 3.44, "r²SCAN-D4": 3.48, "B2GP-PLYP-D3(BJ)": 3.56, "CCSD(T)": 3.49}, {"member": "e⁻ + PFCl2 → PCl2⁻ + F (X = Cl)", "ωB97M-V": 3.43, "PBE0-D3(BJ)": 3.35, "r²SCAN-D4": 3.49, "B2GP-PLYP-D3(BJ)": 3.38, "CCSD(T)": 3.36}, {"member": "e⁻ + PFBr2 → PBr2⁻ + F (X = Br)", "ωB97M-V": 3.1, "PBE0-D3(BJ)": 3.02, "r²SCAN-D4": 3.18, "B2GP-PLYP-D3(BJ)": 3.04, "CCSD(T)": 2.99}], "agreement": {"margin": 0.05, "all methods": {"on_each_member's_sign": {"agree": 3, "disagree": 0}, "on_each_pair's_order": {"agree": 2, "disagree": 0, "too_close_to_tell": 1}}, "PBE0-D3(BJ) against ωB97M-V": {"on_each_member's_sign": {"agree": 3, "disagree": 0}, "on_each_pair's_order": {"agree": 3, "disagree": 0}, "mean_difference": -0.0967, "mean_absolute_difference_as_percent_of_the_mean_size": 2.9, "mean_absolute_difference_in_changes_between_members_as_percent_of_their_mean_size": 10.6}, "r²SCAN-D4 against ωB97M-V": {"on_each_member's_sign": {"agree": 3, "disagree": 0}, "on_each_pair's_order": {"agree": 2, "disagree": 0, "too_close_to_tell": 1}, "mean_difference": 0.0167, "mean_absolute_difference_as_percent_of_the_mean_size": 2.3, "mean_absolute_difference_in_changes_between_members_as_percent_of_their_mean_size": 36.2}, "B2GP-PLYP-D3(BJ) against ωB97M-V": {"on_each_member's_sign": {"agree": 3, "disagree": 0}, "on_each_pair's_order": {"agree": 3, "disagree": 0}, "mean_difference": -0.04, "mean_absolute_difference_as_percent_of_the_mean_size": 1.2, "mean_absolute_difference_in_changes_between_members_as_percent_of_their_mean_size": 10.6}, "CCSD(T) against ωB97M-V": {"on_each_member's_sign": {"agree": 3, "disagree": 0}, "on_each_pair's_order": {"agree": 3, "disagree": 0}, "mean_difference": -0.0867, "mean_absolute_difference_as_percent_of_the_mean_size": 2.6, "mean_absolute_difference_in_changes_between_members_as_percent_of_their_mean_size": 8.5}}}]}